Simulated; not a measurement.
{"series": "Responses to fields and strains: Al0.75Sc0.25N with n Ca on cation sites and n Si on cation sites, in a cell of 48 formula units, stress-free", "what_changes": "the number n", "about": "These values are gathered from the members' own records, and the series may have further members that aren't given here. A pair of members is compared in the methods that have both. The methods disagree on it if two put it in opposite orders, each by more than any stated margin, and it's otherwise too close to tell if one is within that margin. Signs are counted likewise. A percentage is null where the mean size is within the margin. Agreement between methods doesn't show that they're right.", "quantities": [{"quantity": "the wurtzite phase's static permittivity along c", "methods_and_checks": ["DFT, for one domain at 0 K, from structures that the learned potential PET-MAD proposed. Each functional has its own relaxations. Against measurements, the static permittivity of stress-free cells in r²SCAN+rVV10 had errors of −35 to +15% (9 values) in AlN and its alloys."], "members": [{"member": "n = 0 (Al36Sc12N48)", "r²SCAN+rVV10": 11.97, "r²SCAN": 11.98, "PBEsol": 12.8, "LDA": 12.58, "HSE06": 11.86}, {"member": "n = 1 (Al34Sc12SiCaN48)", "r²SCAN+rVV10": 12.03, "r²SCAN": 12.06, "PBEsol": 12.87, "LDA": 12.65, "HSE06": 11.91}, {"member": "n = 2 (Al32Sc12Si2Ca2N48)", "r²SCAN+rVV10": 12.41, "r²SCAN": 12.44, "PBEsol": 13.26, "LDA": 13.03, "HSE06": 12.29}], "agreement": {"margin": 0.05, "all methods": {"on_each_member's_sign": {"agree": 3, "disagree": 0}, "on_each_pair's_order": {"agree": 2, "disagree": 0, "too_close_to_tell": 1}}, "r²SCAN against r²SCAN+rVV10": {"on_each_member's_sign": {"agree": 3, "disagree": 0}, "on_each_pair's_order": {"agree": 3, "disagree": 0}, "mean_difference": 0.0233, "mean_absolute_difference_as_percent_of_the_mean_size": 0.2, "mean_absolute_difference_in_changes_between_members_as_percent_of_their_mean_size": 4.5}, "PBEsol against r²SCAN+rVV10": {"on_each_member's_sign": {"agree": 3, "disagree": 0}, "on_each_pair's_order": {"agree": 3, "disagree": 0}, "mean_difference": 0.84, "mean_absolute_difference_as_percent_of_the_mean_size": 6.9, "mean_absolute_difference_in_changes_between_members_as_percent_of_their_mean_size": 4.5}, "LDA against r²SCAN+rVV10": {"on_each_member's_sign": {"agree": 3, "disagree": 0}, "on_each_pair's_order": {"agree": 3, "disagree": 0}, "mean_difference": 0.617, "mean_absolute_difference_as_percent_of_the_mean_size": 5.1, "mean_absolute_difference_in_changes_between_members_as_percent_of_their_mean_size": 2.3}, "HSE06 against r²SCAN+rVV10": {"on_each_member's_sign": {"agree": 3, "disagree": 0}, "on_each_pair's_order": {"agree": 2, "disagree": 0, "too_close_to_tell": 1}, "mean_difference": -0.117, "mean_absolute_difference_as_percent_of_the_mean_size": 1.0, "mean_absolute_difference_in_changes_between_members_as_percent_of_their_mean_size": 2.3}}}, {"quantity": "the wurtzite phase's e33, in C/m²", "methods_and_checks": ["DFT, for one domain at 0 K, from structures that the learned potential PET-MAD proposed. Each functional has its own relaxations. Against measurements, the constants e of stress-free cells in r²SCAN+rVV10 had errors of −13 to +24% (14 values) in AlN and its alloys."], "members": [{"member": "n = 0 (Al36Sc12N48)", "r²SCAN+rVV10": 2.25, "r²SCAN": 2.17, "PBEsol": 2.36, "LDA": 2.49, "HSE06": 2.27}, {"member": "n = 1 (Al34Sc12SiCaN48)", "r²SCAN+rVV10": 2.15, "r²SCAN": 2.08, "PBEsol": 2.26, "LDA": 2.38, "HSE06": 2.16}, {"member": "n = 2 (Al32Sc12Si2Ca2N48)", "r²SCAN+rVV10": 2.18, "r²SCAN": 2.11, "PBEsol": 2.3, "LDA": 2.41, "HSE06": 2.18}], "agreement": {"margin": 0.015, "all methods": {"on_each_member's_sign": {"agree": 3, "disagree": 0}, "on_each_pair's_order": {"agree": 3, "disagree": 0}}, "r²SCAN against r²SCAN+rVV10": {"on_each_member's_sign": {"agree": 3, "disagree": 0}, "on_each_pair's_order": {"agree": 3, "disagree": 0}, "mean_difference": -0.0733, "mean_absolute_difference_as_percent_of_the_mean_size": 3.3, "mean_absolute_difference_in_changes_between_members_as_percent_of_their_mean_size": 10.0}, "PBEsol against r²SCAN+rVV10": {"on_each_member's_sign": {"agree": 3, "disagree": 0}, "on_each_pair's_order": {"agree": 3, "disagree": 0}, "mean_difference": 0.113, "mean_absolute_difference_as_percent_of_the_mean_size": 5.2, "mean_absolute_difference_in_changes_between_members_as_percent_of_their_mean_size": 10.0}, "LDA against r²SCAN+rVV10": {"on_each_member's_sign": {"agree": 3, "disagree": 0}, "on_each_pair's_order": {"agree": 3, "disagree": 0}, "mean_difference": 0.233, "mean_absolute_difference_as_percent_of_the_mean_size": 10.6, "mean_absolute_difference_in_changes_between_members_as_percent_of_their_mean_size": 10.0}, "HSE06 against r²SCAN+rVV10": {"on_each_member's_sign": {"agree": 3, "disagree": 0}, "on_each_pair's_order": {"agree": 3, "disagree": 0}, "mean_difference": 0.01, "mean_absolute_difference_as_percent_of_the_mean_size": 0.5, "mean_absolute_difference_in_changes_between_members_as_percent_of_their_mean_size": 20.0}}}, {"quantity": "the wurtzite phase's d33 with its plane clamped, in pm/V", "methods_and_checks": ["DFT, for one domain at 0 K, from structures that the learned potential PET-MAD proposed. Each functional has its own relaxations. Against measurements, the constants d of stress-free cells in r²SCAN+rVV10 had errors of −22 to +28% (9 values) in AlN and its alloys."], "members": [{"member": "n = 0 (Al36Sc12N48)", "r²SCAN+rVV10": 9.06, "r²SCAN": 8.66, "PBEsol": 10.55, "LDA": 10.84, "HSE06": 9.2}, {"member": "n = 1 (Al34Sc12SiCaN48)", "r²SCAN+rVV10": 8.54, "r²SCAN": 8.22, "PBEsol": 9.94, "LDA": 10.17, "HSE06": 8.65}, {"member": "n = 2 (Al32Sc12Si2Ca2N48)", "r²SCAN+rVV10": 8.87, "r²SCAN": 8.56, "PBEsol": 10.37, "LDA": 10.57, "HSE06": 8.97}], "agreement": {"margin": 0.05, "all methods": {"on_each_member's_sign": {"agree": 3, "disagree": 0}, "on_each_pair's_order": {"agree": 3, "disagree": 0}}, "r²SCAN against r²SCAN+rVV10": {"on_each_member's_sign": {"agree": 3, "disagree": 0}, "on_each_pair's_order": {"agree": 3, "disagree": 0}, "mean_difference": -0.343, "mean_absolute_difference_as_percent_of_the_mean_size": 3.9, "mean_absolute_difference_in_changes_between_members_as_percent_of_their_mean_size": 17.3}, "PBEsol against r²SCAN+rVV10": {"on_each_member's_sign": {"agree": 3, "disagree": 0}, "on_each_pair's_order": {"agree": 3, "disagree": 0}, "mean_difference": 1.46, "mean_absolute_difference_as_percent_of_the_mean_size": 16.6, "mean_absolute_difference_in_changes_between_members_as_percent_of_their_mean_size": 19.2}, "LDA against r²SCAN+rVV10": {"on_each_member's_sign": {"agree": 3, "disagree": 0}, "on_each_pair's_order": {"agree": 3, "disagree": 0}, "mean_difference": 1.7, "mean_absolute_difference_as_percent_of_the_mean_size": 19.3, "mean_absolute_difference_in_changes_between_members_as_percent_of_their_mean_size": 28.8}, "HSE06 against r²SCAN+rVV10": {"on_each_member's_sign": {"agree": 3, "disagree": 0}, "on_each_pair's_order": {"agree": 3, "disagree": 0}, "mean_difference": 0.117, "mean_absolute_difference_as_percent_of_the_mean_size": 1.3, "mean_absolute_difference_in_changes_between_members_as_percent_of_their_mean_size": 7.7}}}, {"quantity": "the wurtzite phase's thickness coupling kt², in %", "methods_and_checks": ["DFT, for one domain at 0 K, from structures that the learned potential PET-MAD proposed. Each functional has its own relaxations. Against measurements, the coupling of stress-free cells in r²SCAN+rVV10 had errors of −4 to +94% (7 values) in AlN and its alloys."], "members": [{"member": "n = 0 (Al36Sc12N48)", "r²SCAN+rVV10": 16.1, "r²SCAN": 15.0, "PBEsol": 18.0, "LDA": 19.5, "HSE06": 16.6}, {"member": "n = 1 (Al34Sc12SiCaN48)", "r²SCAN+rVV10": 14.7, "r²SCAN": 13.8, "PBEsol": 16.5, "LDA": 17.8, "HSE06": 15.1}, {"member": "n = 2 (Al32Sc12Si2Ca2N48)", "r²SCAN+rVV10": 14.9, "r²SCAN": 14.1, "PBEsol": 16.9, "LDA": 18.1, "HSE06": 15.3}], "agreement": {"margin": 0.15, "all methods": {"on_each_member's_sign": {"agree": 3, "disagree": 0}, "on_each_pair's_order": {"agree": 3, "disagree": 0}}, "r²SCAN against r²SCAN+rVV10": {"on_each_member's_sign": {"agree": 3, "disagree": 0}, "on_each_pair's_order": {"agree": 3, "disagree": 0}, "mean_difference": -0.933, "mean_absolute_difference_as_percent_of_the_mean_size": 6.1, "mean_absolute_difference_in_changes_between_members_as_percent_of_their_mean_size": 21.4}, "PBEsol against r²SCAN+rVV10": {"on_each_member's_sign": {"agree": 3, "disagree": 0}, "on_each_pair's_order": {"agree": 3, "disagree": 0}, "mean_difference": 1.9, "mean_absolute_difference_as_percent_of_the_mean_size": 12.5, "mean_absolute_difference_in_changes_between_members_as_percent_of_their_mean_size": 14.3}, "LDA against r²SCAN+rVV10": {"on_each_member's_sign": {"agree": 3, "disagree": 0}, "on_each_pair's_order": {"agree": 3, "disagree": 0}, "mean_difference": 3.23, "mean_absolute_difference_as_percent_of_the_mean_size": 21.2, "mean_absolute_difference_in_changes_between_members_as_percent_of_their_mean_size": 21.4}, "HSE06 against r²SCAN+rVV10": {"on_each_member's_sign": {"agree": 3, "disagree": 0}, "on_each_pair's_order": {"agree": 3, "disagree": 0}, "mean_difference": 0.433, "mean_absolute_difference_as_percent_of_the_mean_size": 2.8, "mean_absolute_difference_in_changes_between_members_as_percent_of_their_mean_size": 7.1}}}, {"quantity": "the wurtzite phase's C33, in GPa", "methods_and_checks": ["DFT, for one domain at 0 K, from structures that the learned potential PET-MAD proposed. Each functional has its own relaxations. Against measurements, the stiffness of stress-free cells in r²SCAN+rVV10 had errors of −16 to +14% (19 values) in AlN and its alloys."], "members": [{"member": "n = 0 (Al36Sc12N48)", "r²SCAN+rVV10": 248.0, "r²SCAN": 251.0, "PBEsol": 224.0, "LDA": 230.0, "HSE06": 246.0}, {"member": "n = 1 (Al34Sc12SiCaN48)", "r²SCAN+rVV10": 252.0, "r²SCAN": 253.0, "PBEsol": 228.0, "LDA": 234.0, "HSE06": 250.0}, {"member": "n = 2 (Al32Sc12Si2Ca2N48)", "r²SCAN+rVV10": 245.0, "r²SCAN": 246.0, "PBEsol": 221.0, "LDA": 228.0, "HSE06": 243.0}], "agreement": {"margin": 1.5, "all methods": {"on_each_member's_sign": {"agree": 3, "disagree": 0}, "on_each_pair's_order": {"agree": 3, "disagree": 0}}, "r²SCAN against r²SCAN+rVV10": {"on_each_member's_sign": {"agree": 3, "disagree": 0}, "on_each_pair's_order": {"agree": 3, "disagree": 0}, "mean_difference": 1.67, "mean_absolute_difference_as_percent_of_the_mean_size": 0.7, "mean_absolute_difference_in_changes_between_members_as_percent_of_their_mean_size": 28.6}, "PBEsol against r²SCAN+rVV10": {"on_each_member's_sign": {"agree": 3, "disagree": 0}, "on_each_pair's_order": {"agree": 3, "disagree": 0}, "mean_difference": -24.0, "mean_absolute_difference_as_percent_of_the_mean_size": 9.7, "mean_absolute_difference_in_changes_between_members_as_percent_of_their_mean_size": 0.0}, "LDA against r²SCAN+rVV10": {"on_each_member's_sign": {"agree": 3, "disagree": 0}, "on_each_pair's_order": {"agree": 3, "disagree": 0}, "mean_difference": -17.7, "mean_absolute_difference_as_percent_of_the_mean_size": 7.1, "mean_absolute_difference_in_changes_between_members_as_percent_of_their_mean_size": 14.3}, "HSE06 against r²SCAN+rVV10": {"on_each_member's_sign": {"agree": 3, "disagree": 0}, "on_each_pair's_order": {"agree": 3, "disagree": 0}, "mean_difference": -2.0, "mean_absolute_difference_as_percent_of_the_mean_size": 0.8, "mean_absolute_difference_in_changes_between_members_as_percent_of_their_mean_size": 0.0}}}]}